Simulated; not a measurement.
{"material": "amorphous Hf₀.₇Nb₀.₃O₁.₅₆N₀.₃₉ on SiGe₃", "family": "amorphous insulators on silicon, germanium and other cubic channels", "design": {"channel": "SiGe3", "host": "Hf", "guest": "Nb", "share": 0.3, "nitrogen": 0.2}, "what": "one periodic stack of amorphous Hf₀.₇Nb₀.₃O₁.₅₆N₀.₃₉ and SiGe₃(001), with two interfaces", "formula": "Hf28Nb12Ge64N18O75Si24", "method": "A stack is periodic, with two abrupt interfaces on SiGe₃(001), and has no native oxide, interlayer, hydrogen or fixed charge. The insulator has just enough extra anions to take the electrons of the faces' cut bonds. The channel is an unstrained, ordered cell of eight atoms, and not a random alloy. The insulator was melted and quenched between the faces by the learned potential PET-MAD, with every mass set to 25 u, under restraints that keep the channel whole, its back bonds free of anions, the anions apart and the film unpolarised. Then r²SCAN relaxed it for up to about eight steps at one k-point, with the channel's inner planes held, and lined up the two sides by the potentials at their atoms. The insulator's edges are medians over 6 cells of the glass alone, which PET-MAD quenched and r²SCAN relaxed. They are from PBE0 with 1/ε∞ of exact exchange, in one snapshot of PET-MAD's zero-point and 300 K vibrations. The channel's edges are HSE06's at r²SCAN's lattice, with the valence edge raised as spin–orbit coupling raises r²SCAN's. The code is our DFT code, but for the channel's lattice and spin–orbit shift and the glass's ε∞, which are VASP's.", "check_against_measurements": {"summary": "This method failed its check, against internal photoemission from one group on 12 channels and photoemission from seven groups on silicon. Between channels, a change in the insulator's conduction edge over the channel's valence edge was 0.68 eV off (root mean square), where 0.5 was allowed and predicting no change gives 0.70. A change of insulator was 0.69 eV off for electrons, against 0.64, and 0.87 for holes, against 0.92. Without silica, both were about twice as far off as predicting no change. Against internal photoemission, the conduction edges of insulators other than silica lay 0.5 eV too low on silicon, on average, and 0.5 eV too high on germanium. Barriers for holes were 0.7 eV too high on average, and Al₂O₃'s and HfO₂'s on silicon 0.9 to 2.3 eV too high. Nine of the alloy channels weren't compared, SiGe among them. The channel's gap, which the barrier for electrons subtracts, is unchecked, as are the density, the permittivity and the bonds.", "properties": {}}, "caveats": ["The potential feels no long-range field, and it sets where the ions near the interface end up, and so the interface's dipole. Melting eight pairs again in r²SCAN moved their mean barriers by up to 0.7 eV, and the standard errors leave that out.", "A stack has a gap if r²SCAN gives it over 0.3 eV at its one k-point. The others are averaged in, and the mean is unsound if they are the majority.", "By our own rule, a cell is partly crystallised if its cations' strongest Bragg peak is over half a perfect crystal's. Glassy ones have 0.15 to 0.4 of it, and some lie between.", "The hybrid's gaps of these glasses can miss those of real films by about 2 eV either way. Silica's is 9.9 eV against a measured 8.9 (Afanas'ev and Stesmans, 2000)."], "this_stack": {"electron_barrier_ev": 0.945, "hole_barrier_ev": 2.346, "r2scan_gap_at_one_k_point_ev": 0.673}, "mean_of_all_stacks": {"electron_barrier_ev": 0.993, "hole_barrier_ev": 2.296, "percent_with_a_gap": 100.0}, "partly_crystallised": false, "strongest_bragg_peak_of_the_cations": 0.336, "mean_atom_of_the_channel_faces": {"bonds_to_insulator_anions": 1.875, "bonds_to_insulator_cations": 0.0, "bonds_along_the_face": 0.125, "share_with_under_four_bonds": 0.062}, "largest_force_left_ev_angstrom": 0.489, "quench_ps": 13.8, "structure_from_learned_potential": {"lattice_angstrom": [[11.229, 0.0, 0.0], [0.0, 11.229, 0.0], [0.0, 0.0, 31.128]], "sites_fractional": [["Ge", 0.98, 0.9834, 0.4474], ["Ge", 0.2637, 0.2861, 0.4494], ["Ge", 0.0368, 0.5422, 0.4502], ["Ge", 0.2607, 0.7432, 0.4541], ["Ge", 0.5341, 0.0155, 0.4406], ["Ge", 0.7248, 0.2273, 0.4529], ["Ge", 0.4774, 0.4915, 0.4534], ["Ge", 0.7533, 0.7726, 0.4442], ["Ge", 0.3704, 0.1287, 0.4082], ["Ge", 0.3745, 0.6242, 0.4035], ["Ge", 0.8734, 0.1341, 0.4049], ["Ge", 0.8782, 0.6272, 0.4058], ["Si", 0.1286, 0.3929, 0.4036], ["Si", 0.1362, 0.8752, 0.4084], ["Si", 0.6229, 0.3782, 0.4098], ["Si", 0.6306, 0.8781, 0.3947], ["Si", 0.2495, 0.0009, 0.3626], ["Si", 0.2526, 0.5035, 0.359], ["Si", 0.7565, 0.0076, 0.3581], ["Si", 0.749, 0.4982, 0.3637], ["Ge", 0.0058, 0.2577, 0.362], ["Ge", 0.0052, 0.7556, 0.3618], ["Ge", 0.5023, 0.2547, 0.3626], ["Ge", 0.4993, 0.7482, 0.3589], ["Ge", 0.1264, 0.1236, 0.3156], ["Ge", 0.3736, 0.3764, 0.3156], ["Ge", 0.1264, 0.6236, 0.3156], ["Ge", 0.3736, 0.8764, 0.3156], ["Ge", 0.6264, 0.1236, 0.3156], ["Ge", 0.8736, 0.3764, 0.3156], ["Ge", 0.6264, 0.6236, 0.3156], ["Ge", 0.8736, 0.8764, 0.3156], ["Ge", 0.0014, 0.9986, 0.2695], ["Ge", 0.2486, 0.2514, 0.2695], ["Ge", 0.0014, 0.4986, 0.2695], ["Ge", 0.2486, 0.7514, 0.2695], ["Ge", 0.5014, 0.9986, 0.2695], ["Ge", 0.7486, 0.2514, 0.2695], ["Ge", 0.5014, 0.4986, 0.2695], ["Ge", 0.7486, 0.7514, 0.2695], ["Ge", 0.3736, 0.1236, 0.2245], ["Ge", 0.3736, 0.6236, 0.2245], ["Ge", 0.8736, 0.1236, 0.2245], ["Ge", 0.8736, 0.6236, 0.2245], ["Si", 0.1264, 0.3764, 0.2245], ["Si", 0.1264, 0.8764, 0.2245], ["Si", 0.6264, 0.3764, 0.2245], ["Si", 0.6264, 0.8764, 0.2245], ["Si", 0.2486, 0.9986, 0.1804], ["Si", 0.2486, 0.4986, 0.1804], ["Si", 0.7486, 0.9986, 0.1804], ["Si", 0.7486, 0.4986, 0.1804], ["Ge", 0.0014, 0.2514, 0.1804], ["Ge", 0.0014, 0.7514, 0.1804], ["Ge", 0.5014, 0.2514, 0.1804], ["Ge", 0.5014, 0.7514, 0.1804], ["Ge", 0.1264, 0.1236, 0.1353], ["Ge", 0.3736, 0.3764, 0.1353], ["Ge", 0.1264, 0.6236, 0.1353], ["Ge", 0.3736, 0.8764, 0.1353], ["Ge", 0.6264, 0.1236, 0.1353], ["Ge", 0.8736, 0.3764, 0.1353], ["Ge", 0.6264, 0.6236, 0.1353], ["Ge", 0.8736, 0.8764, 0.1353], ["Ge", 0.0023, 0.9942, 0.0874], ["Ge", 0.2522, 0.2533, 0.0888], ["Ge", 0.9981, 0.4991, 0.0869], ["Ge", 0.2559, 0.7485, 0.0871], ["Ge", 0.4959, 0.9989, 0.0893], ["Ge", 0.7542, 0.2536, 0.0883], ["Ge", 0.502, 0.4955, 0.0882], ["Ge", 0.7517, 0.7534, 0.0863], ["Ge", 0.3693, 0.1196, 0.0426], ["Ge", 0.3749, 0.6125, 0.0406], ["Ge", 0.8718, 0.1196, 0.042], ["Ge", 0.8738, 0.6229, 0.0389], ["Si", 0.1334, 0.3809, 0.0435], ["Si", 0.1381, 0.8786, 0.0422], ["Si", 0.633, 0.3799, 0.0429], ["Si", 0.6223, 0.8823, 0.0434], ["Si", 0.2286, 0.9944, 0.985], ["Si", 0.2291, 0.5139, 0.9925], ["Si", 0.6921, 0.0511, 0.0033], ["Si", 0.7274, 0.5209, 0.993], ["Ge", 0.0432, 0.2166, 0.0039], ["Ge", 0.0283, 0.734, 0.9966], ["Ge", 0.5352, 0.2193, 0.0042], ["Ge", 0.5319, 0.7201, 0.9997], ["O", 0.6051, 0.3835, 0.8175], ["Hf", 0.6233, 0.5254, 0.5993], ["O", 0.4637, 0.7554, 0.9481], ["O", 0.7986, 0.3724, 0.6065], ["O", 0.719, 0.0915, 0.5603], ["O", 0.989, 0.2648, 0.9524], ["N", 0.6818, 0.056, 0.8482], ["Hf", 0.4809, 0.793, 0.6451], ["Nb", 0.0866, 0.1581, 0.5355], ["O", 0.9806, 0.7924, 0.9479], ["Hf", 0.3925, 0.3592, 0.9096], ["Hf", 0.7415, 0.4963, 0.8035], ["Nb", 0.3225, 0.3546, 0.7835], ["O", 0.5551, 0.9291, 0.5424], ["O", 0.7207, 0.5213, 0.5465], ["Nb", 0.3006, 0.8117, 0.8192], ["Hf", 0.098, 0.9937, 0.7977], ["Nb", 0.4552, 0.3114, 0.645], ["O", 0.0911, 0.4435, 0.8192], ["O", 0.5576, 0.6974, 0.6951], ["Hf", 0.6106, 0.8097, 0.7462], ["O", 0.3081, 0.6915, 0.7853], ["Hf", 0.9203, 0.5106, 0.6365], ["O", 0.9099, 0.9092, 0.855], ["O", 0.2958, 0.327, 0.6552], ["O", 0.2208, 0.6056, 0.5838], ["Hf", 0.513, 0.7386, 0.5254], ["O", 0.1836, 0.0989, 0.5763], ["O", 0.7243, 0.2201, 0.797], ["O", 0.6457, 0.6325, 0.7659], ["Nb", 0.5701, 0.5256, 0.7212], ["N", 0.9698, 0.3717, 0.6761], ["O", 0.7881, 0.2976, 0.4972], ["O", 0.5108, 0.3813, 0.5929], ["O", 0.413, 0.9841, 0.8706], ["O", 0.5256, 0.2253, 0.6953], ["Hf", 0.7945, 0.0011, 0.8987], ["N", 0.4562, 0.4327, 0.7491], ["Hf", 0.4072, 0.0332, 0.7486], ["O", 0.2841, 0.4469, 0.9518], ["O", 0.8905, 0.3813, 0.7774], ["O", 0.4588, 0.7629, 0.8657], ["Hf", 0.6487, 0.2393, 0.8575], ["Hf", 0.5747, 0.6526, 0.9028], ["O", 0.4766, 0.2203, 0.8704], ["O", 0.3615, 0.7922, 0.4944], ["Hf", 0.7236, 0.9439, 0.518], ["O", 0.7161, 0.0132, 0.9547], ["O", 0.7741, 0.6164, 0.6323], ["O", 0.9897, 0.4968, 0.5804], ["Hf", 0.7712, 0.802, 0.62], ["O", 0.5059, 0.9219, 0.7048], ["O", 0.9388, 0.0993, 0.7997], ["O", 0.0546, 0.6255, 0.6538], ["O", 0.0157, 0.474, 0.9086], ["O", 0.3696, 0.9819, 0.9704], ["N", 0.6397, 0.9185, 0.6364], ["O", 0.0035, 0.2444, 0.8736], ["Nb", 0.0113, 0.9788, 0.671], ["Nb", 0.8536, 0.3151, 0.7229], ["O", 0.6907, 0.6152, 0.8537], ["O", 0.1217, 0.1439, 0.6624], ["Hf", 0.0886, 0.6115, 0.5405], ["O", 0.5892, 0.0797, 0.7561], ["O", 0.9791, 0.6978, 0.8726], ["O", 0.0586, 0.7568, 0.5738], ["O", 0.0248, 0.0394, 0.4997], ["Hf", 0.277, 0.0579, 0.6356], ["O", 0.0372, 0.975, 0.7289], ["N", 0.1477, 0.0343, 0.8646], ["O", 0.3185, 0.067, 0.6961], ["Hf", 0.5759, 0.9039, 0.847], ["O", 0.4838, 0.8706, 0.7878], ["N", 0.408, 0.2059, 0.7827], ["O", 0.49, 0.281, 0.9546], ["O", 0.955, 0.238, 0.5593], ["Hf", 0.0151, 0.2756, 0.8099], ["O", 0.3119, 0.7338, 0.6506], ["Hf", 0.6482, 0.0543, 0.6909], ["N", 0.8473, 0.4247, 0.8568], ["Hf", 0.8558, 0.4152, 0.5379], ["Hf", 0.3188, 0.1333, 0.8456], ["O", 0.0241, 0.2339, 0.7387], ["Hf", 0.8162, 0.7551, 0.8454], ["Nb", 0.9879, 0.5336, 0.8526], ["O", 0.1183, 0.8292, 0.8134], ["O", 0.5507, 0.4707, 0.6621], ["Nb", 0.1184, 0.2924, 0.6942], ["N", 0.6555, 0.0841, 0.4686], ["O", 0.4016, 0.9365, 0.6143], ["O", 0.7724, 0.2234, 0.9042], ["O", 0.9685, 0.0249, 0.92], ["N", 0.2805, 0.9827, 0.7914], ["N", 0.6959, 0.8338, 0.8892], ["N", 0.1471, 0.6459, 0.4767], ["Hf", 0.7702, 0.0486, 0.784], ["O", 0.8816, 0.6169, 0.8059], ["O", 0.1867, 0.9061, 0.9434], ["Nb", 0.1624, 0.7191, 0.6236], ["O", 0.497, 0.4989, 0.8993], ["O", 0.2092, 0.3766, 0.7343], ["O", 0.9054, 0.0834, 0.6393], ["O", 0.74, 0.9277, 0.7259], ["N", 0.7019, 0.4159, 0.7315], ["O", 0.8569, 0.8927, 0.467], ["Nb", 0.0981, 0.1395, 0.9103], ["Hf", 0.3561, 0.8696, 0.918], ["N", 0.6582, 0.784, 0.4901], ["N", 0.7813, 0.1675, 0.7179], ["O", 0.3322, 0.3914, 0.8399], ["O", 0.2332, 0.7853, 0.8795], ["O", 0.3769, 0.3767, 0.4711], ["O", 0.6555, 0.1581, 0.6345], ["O", 0.1812, 0.2121, 0.8045], ["O", 0.8099, 0.8557, 0.5636], ["N", 0.1525, 0.1224, 0.9749], ["O", 0.1395, 0.6227, 0.9806], ["O", 0.2537, 0.2251, 0.8975], ["O", 0.9103, 0.8507, 0.6566], ["O", 0.1795, 0.245, 0.497], ["O", 0.1478, 0.9125, 0.641], ["Hf", 0.8089, 0.1888, 0.6039], ["O", 0.7159, 0.8569, 0.8011], ["Nb", 0.8856, 0.3577, 0.914], ["N", 0.6385, 0.6238, 0.9698], ["Hf", 0.5575, 0.0358, 0.5951], ["Hf", 0.5812, 0.2735, 0.7584], ["O", 0.7945, 0.4431, 0.9556], ["O", 0.4247, 0.1589, 0.6138], ["Hf", 0.0598, 0.8582, 0.8942], ["N", 0.5496, 0.6942, 0.5923], ["N", 0.9736, 0.5001, 0.5001], ["O", 0.5021, 0.5758, 0.4995]]}, "structure_after_r2scan": {"lattice_angstrom": [[11.229, 0.0, 0.0], [0.0, 11.229, 0.0], [0.0, 0.0, 31.128]], "sites_fractional": [["Ge", 0.9781, 0.977, 0.4479], ["Ge", 0.2647, 0.2819, 0.4497], ["Ge", 0.0354, 0.534, 0.4511], ["Ge", 0.2557, 0.736, 0.4547], ["Ge", 0.5354, 0.014, 0.4395], ["Ge", 0.7233, 0.2207, 0.4537], ["Ge", 0.4762, 0.4842, 0.4535], ["Ge", 0.7531, 0.7663, 0.444], ["Ge", 0.3694, 0.1255, 0.4082], ["Ge", 0.3735, 0.6199, 0.4044], ["Ge", 0.8732, 0.1287, 0.4059], ["Ge", 0.8794, 0.6217, 0.4067], ["Si", 0.1292, 0.3884, 0.4045], ["Si", 0.135, 0.8719, 0.4097], ["Si", 0.6229, 0.3726, 0.4107], ["Si", 0.6309, 0.8718, 0.3952], ["Si", 0.2473, 0.9986, 0.3626], ["Si", 0.2511, 0.5011, 0.3589], ["Si", 0.7539, 0.0057, 0.3583], ["Si", 0.7478, 0.4959, 0.3636], ["Ge", 0.0046, 0.2549, 0.3619], ["Ge", 0.0035, 0.7536, 0.3621], ["Ge", 0.5011, 0.2536, 0.3623], ["Ge", 0.497, 0.7457, 0.3588], ["Ge", 0.1264, 0.1236, 0.3156], ["Ge", 0.3736, 0.3764, 0.3156], ["Ge", 0.1264, 0.6236, 0.3156], ["Ge", 0.3736, 0.8764, 0.3156], ["Ge", 0.6264, 0.1236, 0.3156], ["Ge", 0.8736, 0.3764, 0.3156], ["Ge", 0.6264, 0.6236, 0.3156], ["Ge", 0.8736, 0.8764, 0.3156], ["Ge", 0.0014, 0.9986, 0.2695], ["Ge", 0.2486, 0.2514, 0.2695], ["Ge", 0.0014, 0.4986, 0.2695], ["Ge", 0.2486, 0.7514, 0.2695], ["Ge", 0.5014, 0.9986, 0.2695], ["Ge", 0.7486, 0.2514, 0.2695], ["Ge", 0.5014, 0.4986, 0.2695], ["Ge", 0.7486, 0.7514, 0.2695], ["Ge", 0.3736, 0.1236, 0.2245], ["Ge", 0.3736, 0.6236, 0.2245], ["Ge", 0.8736, 0.1236, 0.2245], ["Ge", 0.8736, 0.6236, 0.2245], ["Si", 0.1264, 0.3764, 0.2245], ["Si", 0.1264, 0.8764, 0.2245], ["Si", 0.6264, 0.3764, 0.2245], ["Si", 0.6264, 0.8764, 0.2245], ["Si", 0.2486, 0.9986, 0.1804], ["Si", 0.2486, 0.4986, 0.1804], ["Si", 0.7486, 0.9986, 0.1804], ["Si", 0.7486, 0.4986, 0.1804], ["Ge", 0.0014, 0.2514, 0.1804], ["Ge", 0.0014, 0.7514, 0.1804], ["Ge", 0.5014, 0.2514, 0.1804], ["Ge", 0.5014, 0.7514, 0.1804], ["Ge", 0.1264, 0.1236, 0.1353], ["Ge", 0.3736, 0.3764, 0.1353], ["Ge", 0.1264, 0.6236, 0.1353], ["Ge", 0.3736, 0.8764, 0.1353], ["Ge", 0.6264, 0.1236, 0.1353], ["Ge", 0.8736, 0.3764, 0.1353], ["Ge", 0.6264, 0.6236, 0.1353], ["Ge", 0.8736, 0.8764, 0.1353], ["Ge", 0.9974, 0.9958, 0.0894], ["Ge", 0.2498, 0.2496, 0.0882], ["Ge", 0.9975, 0.4979, 0.0876], ["Ge", 0.2547, 0.7477, 0.088], ["Ge", 0.5022, 0.9941, 0.0912], ["Ge", 0.7524, 0.2545, 0.0895], ["Ge", 0.4996, 0.4974, 0.089], ["Ge", 0.7541, 0.7503, 0.0867], ["Ge", 0.3934, 0.1292, 0.0439], ["Ge", 0.3729, 0.6132, 0.0408], ["Ge", 0.8667, 0.1185, 0.0439], ["Ge", 0.8699, 0.617, 0.0382], ["Si", 0.1279, 0.3759, 0.0442], ["Si", 0.1222, 0.8698, 0.0462], ["Si", 0.6311, 0.3814, 0.0447], ["Si", 0.6247, 0.8784, 0.0445], ["Si", 0.2037, 0.9913, 0.9932], ["Si", 0.228, 0.5063, 0.9958], ["Si", 0.6952, 0.0457, 0.0046], ["Si", 0.721, 0.5157, 0.9941], ["Ge", 0.0293, 0.218, 0.0063], ["Ge", 0.0267, 0.726, 0.999], ["Ge", 0.5505, 0.2241, 0.0027], ["Ge", 0.5308, 0.7206, 0.0014], ["O", 0.5983, 0.3751, 0.8188], ["Hf", 0.6174, 0.5159, 0.5994], ["O", 0.4619, 0.7672, 0.9506], ["O", 0.7925, 0.3635, 0.6085], ["O", 0.7163, 0.0808, 0.5607], ["O", 0.9774, 0.2592, 0.9539], ["N", 0.6717, 0.0486, 0.8485], ["Hf", 0.474, 0.7829, 0.6447], ["Nb", 0.0838, 0.1535, 0.5352], ["O", 0.9946, 0.7918, 0.9497], ["Hf", 0.3862, 0.3541, 0.9107], ["Hf", 0.732, 0.4876, 0.8039], ["Nb", 0.3209, 0.3466, 0.7829], ["O", 0.5532, 0.9182, 0.5429], ["O", 0.7169, 0.513, 0.5478], ["Nb", 0.2906, 0.8044, 0.8176], ["Hf", 0.0946, 0.9955, 0.7959], ["Nb", 0.4486, 0.3003, 0.6451], ["O", 0.0795, 0.4361, 0.8228], ["O", 0.5506, 0.6885, 0.6957], ["Hf", 0.6043, 0.8012, 0.7463], ["O", 0.2918, 0.6867, 0.7829], ["Hf", 0.9125, 0.501, 0.6374], ["O", 0.8987, 0.9016, 0.8578], ["O", 0.289, 0.3157, 0.6576], ["O", 0.2117, 0.5878, 0.5866], ["Hf", 0.5095, 0.7312, 0.5247], ["O", 0.1773, 0.094, 0.5772], ["O", 0.7152, 0.2115, 0.7984], ["O", 0.6382, 0.6242, 0.7667], ["Nb", 0.5649, 0.5179, 0.721], ["N", 0.9661, 0.3621, 0.677], ["O", 0.7821, 0.2887, 0.4994], ["O", 0.5025, 0.3719, 0.5936], ["O", 0.4086, 0.982, 0.8737], ["O", 0.5206, 0.2159, 0.6956], ["Hf", 0.7884, 0.0011, 0.8995], ["N", 0.4517, 0.4272, 0.7508], ["Hf", 0.4017, 0.0243, 0.7484], ["O", 0.2802, 0.4359, 0.9552], ["O", 0.8816, 0.3729, 0.7786], ["O", 0.4446, 0.7553, 0.8655], ["Hf", 0.6411, 0.2307, 0.8587], ["Hf", 0.5677, 0.6492, 0.904], ["O", 0.4696, 0.2134, 0.8721], ["O", 0.3569, 0.7841, 0.4955], ["Hf", 0.7226, 0.9347, 0.518], ["O", 0.7167, 0.9987, 0.9568], ["O", 0.7667, 0.6078, 0.6336], ["O", 0.9811, 0.4919, 0.5816], ["Hf", 0.7665, 0.793, 0.6203], ["O", 0.5014, 0.9131, 0.7052], ["O", 0.9298, 0.0928, 0.8023], ["O", 0.045, 0.6161, 0.6561], ["O", 0.0018, 0.4683, 0.9111], ["O", 0.3433, 0.019, 0.0046], ["N", 0.6342, 0.9097, 0.6368], ["O", 0.9969, 0.2384, 0.8752], ["Nb", 0.0044, 0.9708, 0.6718], ["Nb", 0.8486, 0.306, 0.7235], ["O", 0.6817, 0.6065, 0.8561], ["O", 0.1136, 0.1334, 0.664], ["Hf", 0.0857, 0.6021, 0.5411], ["O", 0.5824, 0.0707, 0.7567], ["O", 0.9696, 0.6926, 0.8741], ["O", 0.0598, 0.7486, 0.5753], ["O", 0.0205, 0.0332, 0.5008], ["Hf", 0.2696, 0.0467, 0.6355], ["O", 0.0316, 0.9686, 0.7302], ["N", 0.1428, 0.0268, 0.8682], ["O", 0.3116, 0.0565, 0.6964], ["Hf", 0.5681, 0.8985, 0.8467], ["O", 0.4752, 0.8592, 0.7878], ["N", 0.401, 0.1975, 0.7824], ["O", 0.4956, 0.28, 0.9534], ["O", 0.952, 0.2321, 0.5604], ["Hf", 0.0071, 0.2687, 0.8111], ["O", 0.3053, 0.7243, 0.6518], ["Hf", 0.6435, 0.0449, 0.6908], ["N", 0.8347, 0.4163, 0.8587], ["Hf", 0.8531, 0.407, 0.5384], ["Hf", 0.3103, 0.1312, 0.8474], ["O", 0.0165, 0.2267, 0.7396], ["Hf", 0.8051, 0.7481, 0.8467], ["Nb", 0.9751, 0.5272, 0.8547], ["O", 0.1095, 0.831, 0.8144], ["O", 0.5464, 0.458, 0.6629], ["Nb", 0.1134, 0.2836, 0.6943], ["N", 0.6549, 0.0766, 0.4698], ["O", 0.3963, 0.9272, 0.6147], ["O", 0.7672, 0.2058, 0.9049], ["O", 0.9637, 0.0171, 0.922], ["N", 0.2776, 0.9767, 0.793], ["N", 0.6828, 0.827, 0.8898], ["N", 0.144, 0.6382, 0.4784], ["Hf", 0.7624, 0.0414, 0.7841], ["O", 0.8709, 0.6082, 0.8082], ["O", 0.21, 0.9118, 0.9489], ["Nb", 0.1555, 0.7052, 0.6252], ["O", 0.4808, 0.5003, 0.9004], ["O", 0.2016, 0.3641, 0.7372], ["O", 0.8955, 0.0768, 0.6415], ["O", 0.7343, 0.92, 0.7271], ["N", 0.6955, 0.4076, 0.7327], ["O", 0.8568, 0.8847, 0.4682], ["Nb", 0.0916, 0.1356, 0.913], ["Hf", 0.3491, 0.8561, 0.9139], ["N", 0.6555, 0.7777, 0.4896], ["N", 0.7733, 0.1596, 0.7203], ["O", 0.3196, 0.3704, 0.8411], ["O", 0.2226, 0.7782, 0.8803], ["O", 0.3761, 0.3714, 0.473], ["O", 0.6497, 0.1495, 0.6344], ["O", 0.168, 0.1934, 0.806], ["O", 0.8082, 0.8466, 0.5645], ["N", 0.1334, 0.117, 0.9794], ["O", 0.1386, 0.6156, 0.9843], ["O", 0.2478, 0.2167, 0.9019], ["O", 0.903, 0.8427, 0.6578], ["O", 0.1791, 0.2393, 0.4973], ["O", 0.1409, 0.9033, 0.6429], ["Hf", 0.8042, 0.1805, 0.6037], ["O", 0.7078, 0.8479, 0.8019], ["Nb", 0.875, 0.3501, 0.9149], ["N", 0.6309, 0.619, 0.9709], ["Hf", 0.5533, 0.026, 0.5947], ["Hf", 0.5774, 0.2642, 0.7585], ["O", 0.7801, 0.4314, 0.9565], ["O", 0.4186, 0.1483, 0.6147], ["Hf", 0.0509, 0.8569, 0.8938], ["N", 0.5425, 0.6844, 0.5928], ["N", 0.9734, 0.4887, 0.5014], ["O", 0.5009, 0.568, 0.5001]]}, "definitions": "The barrier for holes is the channel's valence edge less the insulator's, and that for electrons is the insulator's conduction edge less the channel's. By our own rule, the glass's valence edge passes over one filled level for every 20 anions, which in oxides usually puts it 0.2 to 0.7 eV under the highest, and with nitrogen can put it further. Its conduction edge passes over up to as many empty levels that are spread over fewer than ten atoms.", "run_times": ["r²SCAN and HSE06 on the channel's crystal in our DFT code (8 atoms): 227 s on 16 vCPUs (AMD EPYC).", "melt, quench and vibrations of the glass with PET-MAD, 6 runs (100 atoms): 852 to 2,712 s each on 4 vCPUs (AMD EPYC, Intel Xeon).", "r²SCAN relaxation of the glass in our DFT code, 6 runs (100 atoms): 165 to 1,984 s each on 16 vCPUs (AMD EPYC, Intel Xeon).", "levels of the glass in our DFT code, once with HSE06 and twice with dielectric-dependent PBE0, 6 runs (100 atoms): 348 to 822 s each on 16 vCPUs (AMD EPYC, Intel Xeon).", "melt and quench of the insulator on the channel with PET-MAD, 10 runs (221 atoms): 824 to 1,153 s each on 16 vCPUs (AMD EPYC, Intel Xeon).", "r²SCAN relaxation of the stack in our DFT code, 10 runs (221 atoms): 248 to 1,446 s each on 16 vCPUs (AMD EPYC, Intel Xeon)."]}